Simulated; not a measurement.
{"formula": "Ag2Au9Sb", "space_group": "P4/mmm", "property": "plasma frequency and Fermi velocity", "method": {"name": "r²SCAN", "program": "The DFT code and BoltzTraP2 26.3.1", "known_error": "In our tests on 28 metals, its plasma frequencies missed the measured ones by 13% in the median and were mostly too high, most of all in the magnets Fe and FeSn, at 1.7 and 2.6 times the measured."}, "notes": ["BoltzTraP2 interpolated the bands from 612 irreducible k-points. The sums over the Fermi surface are at 300 K, without spin–orbit coupling. The plasma frequency is Drude's, unscreened. All electrons are taken to have one mean free path λ, which isn't calculated. Correlations that make electrons heavier are left out."], "structure": {"cell": {"a": 4.157, "c": 12.581}, "sites": [["Ag", "2g", 0, 0, 0.339], ["Au", "1c", 0.5, 0.5, 0], ["Au", "2e", 0, 0.5, 0.5], ["Au", "2h", 0.5, 0.5, 0.3396], ["Au", "4i", 0, 0.5, 0.1775], ["Sb", "1a", 0, 0, 0]], "relaxed_in": "r²SCAN", "starting_structure": "a calculated one from the Alexandria database"}, "values": {"plasma_frequency_eV": 5.73, "rms_fermi_velocity_1e5_m_per_s": 9.31, "resistivity_times_mean_free_path_1e-16_ohm_m2": 14.7, "lowest_plasma_frequency_eV": 5.61, "highest_plasma_frequency_eV": 5.79, "resistivity_times_mean_free_path_along_best_axis_1e-16_ohm_m2": 14.3, "resistivity_times_mean_free_path_along_worst_axis_1e-16_ohm_m2": 15.4}, "ground_state": {"method": "r²SCAN", "program": "dft", "energy_above_hull_meV_per_atom": 52, "magnetic_order": "none"}, "notes_on_the_results": {"notes": ["The plasma frequency is 5.79 eV in the ab plane and 5.61 along c, with a root mean square of 5.73. On their own k-mesh, these sums have 0.26 states per eV and atom at the Fermi level.", "The resistivity times λ is 14.3 × 10⁻¹⁶ Ω m² in the ab plane and 15.4 along c, with a harmonic mean of 14.7."]}, "run_times": {"this_property": ["r²SCAN single point with band energies (12 atoms, 196 k-points, bands at 45 k-points): 21 s on 4 vCPUs (Intel Xeon).", "r²SCAN single point with band energies, 6 runs (12 atoms, 196 k-points): from 13 s (bands at 105 k-points) to 73 s (bands at 320 k-points) on 16 vCPUs (Intel Xeon), summing to 3.5 min.", "BoltzTraP2, band interpolation and Boltzmann transport, 4 runs (12 atoms, 6 bands): from 8 s (45 irreducible k-points) to 13 s (612 irreducible k-points) on 4 vCPUs (AMD EPYC), summing to 43 s.", "Together these used 60 vCPU-minutes."]}}